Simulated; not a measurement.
{"formula": "Zr3N4", "space_group": "Pnma", "property": "point defect", "of": {"defect": "Al on Zr's site", "site": ["Zr", "4c", 0.0691, 0.25, 0.1249]}, "method": {"name": "HSE06 supercell at one k-point, with the atoms held where r²SCAN left them after a search in PBEsol, and corrected for its size", "program": "VASP 6.6.1, with our DFT code for the band gap and the permittivities, and pydefect 0.10.1 for the correction", "known_error": "Only two deep acceptors' levels were checked, which were 0.06 and 0.13 eV deeper than measured."}, "notes": ["This Al has no valence electron left to give once the defect's charge is −1, so at +3 the further holes are on the host's atoms, some of which may have formed a new bond. Only the nearest neighbours are listed, so longer bonds may be left out.", "The remaining notes are on the crystal's structure and ground state.", "The gap in r²SCAN is typically 20 to 30% too narrow, by our tests."], "caution": "Some of these results are doubtful; see the notes after them.", "values": {"host_band_gap_eV": 1.98, "stable_charges": [3, -1], "transition_levels": [{"charges": "+3/-1", "above_valence_band_eV": 0.38, "below_conduction_band_eV": 1.6}]}, "structure": {"cell": {"a": 9.797, "b": 3.282, "c": 10.817}, "sites": [["Zr", "4c", 0.0691, 0.25, 0.1249], ["Zr", "4c", 0.1069, 0.25, 0.5935], ["Zr", "4c", 0.2308, 0.25, 0.8529], ["N", "4c", 0.006, 0.25, 0.7745], ["N", "4c", 0.2624, 0.25, 0.2151], ["N", "4c", 0.3567, 0.25, 0.4819], ["N", "4c", 0.397, 0.25, 0.9723]], "relaxed_in": "r²SCAN", "starting_structure": "a calculated one from the Materials Project"}, "ground_state": {"method": "r²SCAN", "program": "our DFT code", "energy_above_hull_meV_per_atom": 0, "magnetic_order": "none"}, "notes_on_the_results": {"notes": ["Charges from +3 to −1 were calculated, in a supercell of 84 atoms whose images lie 9.8 Å apart. There, at one mean-value k-point, away from Γ, VASP relaxed 16 defect structures with PBEsol, and then, with r²SCAN, the best at each charge that the defect held. A relaxation stops, often at its first step in the second functional, once it is predicted to gain under 4 meV more in the first or 8 meV in the second, and that gain is counted. One that runs out of steps may have up to 50 meV left. The size correction (after Kumagai and Oba) uses a static permittivity of 46 to 70 by axis. Of three sites it is on the one that is lowest at a charge of −1, by 0.10 and 0.13 eV in PBEsol. Its other charges were started only there, and on another site its levels may differ.", "VASP then ran HSE06 on four of the defect's structures and on the perfect cell, with the atoms held. Those are the states that were stable in r²SCAN or might become so, and the hybrid hasn't tested any other charge. The valence-band top is the perfect cell's highest level, moved by r²SCAN's step from its k-point to the true top, and the gap of 2.0 eV is HSE06's by our DFT code.", "As the Fermi level rises through the gap, the defect's charge goes from +3 to −1. (+3/−1) lies 0.38 eV above the valence-band top and 1.60 eV below the conduction-band bottom. It takes more than one electron at once (negative U), and there the charge +2 lies 0.13 eV higher, +1 lies 0.85 eV higher and 0 lies 0.38 eV higher by a hydrogen-like estimate.", "Counting from the valence-band top, the study from r²SCAN's energies, in the same gap, has (+3/−1) at 0.36 eV.", "At a charge of −1, it has 4 N at 1.91 to 2.45 Å, where Zr had 6 N at 2.10 to 2.38 Å (of which 2 N are now 2.62 Å away), and lies 0.3 Å off the site. At a charge of +3, it has 4 N at 1.87 to 1.95 Å, where Zr had 6 N at 2.10 to 2.38 Å (of which 2 N are now 2.59 to 2.73 Å away), and lies 0.6 Å off the site, and one N atom has moved 1.8 Å off its site.", "At a charge of +3, HSE06 leaves a force of 2.0 eV/Å, net of any in the perfect cell, on an atom, so that state might gain up to some tenths of an eV by relaxing."]}, "run_times": {"this_property": ["Our DFT code, r²SCAN single point (28 atoms, 32 k-points): 14 s on 4 vCPUs (AMD EPYC).", "Our DFT code, HSE06 single point with band energies (28 atoms, 48 k-points, bands at 1 k-point): 4.0 min on 16 vCPUs (AMD EPYC).", "Our DFT code, r²SCAN single point with band energies (28 atoms, 81 k-points, bands at 4 k-points): 9 s on 16 vCPUs (AMD EPYC).", "Our DFT code, r²SCAN DFPT Γ-point phonons, permittivity and Born charges with their ground state (28 atoms, 84 k-points, further k-points of its own for the field's response): 3.0 min on 16 vCPUs (AMD EPYC).", "pydefect, finite-size charge corrections, 24 runs: 2 to 4 s each on 4 vCPUs (AMD EPYC), summing to 70 s.", "Its runs, timed or not, include those on the perfect crystal, and the semilocal search for the defect's structures."]}}